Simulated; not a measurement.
{"formula": "EuGdAuTe3", "space_group": "P2_1/m", "property": "magnetic ordering temperature, exchange couplings and magnons", "method": {"name": "r²SCAN+U (U = 5.4 eV on Eu and 6.6 eV on Gd) linear response, with a classical Monte Carlo", "program": "The DFT code and UppASD 6.0.2"}, "notes": ["The spins are turned slightly, with all the electrons free to relax, and the energy is mapped on E = −Σ J e·e over pairs of unit vectors, so a positive J favours parallel spins.", "The model leaves out anisotropy, which can hold a collinear order against a small gain.", "The Curie–Weiss temperature is much rougher than an ordering temperature, and can have the wrong sign where couplings compete.", "A coupling's neighbours are the number of such pairs that an atom of its first site has, on average.", "The values leave out spin–orbit coupling.", "The remaining notes are on the crystal's structure and ground state.", "r²SCAN can make the volume of a compound of divalent Eu 5% too small."], "caution": "Some of these results are doubtful; see the notes after them.", "structure": {"cell": {"a": 8.476, "b": 4.328, "c": 10.177, "beta": 103.41}, "sites": [["Eu", "2e", 0.2086, 0.25, 0.2782], ["Gd", "2e", 0.6827, 0.25, 0.1699], ["Au", "2e", 0.0905, 0.25, 0.5872], ["Te", "2e", 0.0689, 0.25, 0.8557], ["Te", "2e", 0.5818, 0.25, 0.852], ["Te", "2e", 0.7195, 0.25, 0.4748]], "relaxed_in": "r²SCAN+rVV10", "starting_structure": "a calculated one from the Open Quantum Materials Database"}, "values": {"curie_temperature_K": null, "mean_field_temperature_K": null, "curie_weiss_temperature_K": -19, "model_keeps_the_order": false, "magnon_bandwidth_meV": null, "mean_spins_with_what_they_induce_μB": {"Eu": 7.0, "Gd": 7.0}, "chief_couplings": [{"pair": "Eu–Eu", "distance_Å": 4.33, "neighbours": 2, "J_meV": 0.4}, {"pair": "Eu–Gd", "distance_Å": 4.34, "neighbours": 1, "J_meV": 0.28}, {"pair": "Eu–Gd", "distance_Å": 4.41, "neighbours": 1, "J_meV": 0.09}, {"pair": "Eu–Gd", "distance_Å": 5.32, "neighbours": 2, "J_meV": 0.04}, {"pair": "Eu–Gd", "distance_Å": 5.89, "neighbours": 2, "J_meV": -0.47}, {"pair": "Eu–Gd", "distance_Å": 6.13, "neighbours": 2, "J_meV": -1.13}, {"pair": "Eu–Gd", "distance_Å": 6.18, "neighbours": 2, "J_meV": -1.0}]}, "ground_state": {"method": "r²SCAN+rVV10", "program": "dft", "energy_above_hull_meV_per_atom": 5, "magnetic_order": "ferromagnetic", "kind_of_order_is_decided_in_this_method": false}, "notes_on_the_results": {"notes": ["Europium's couplings are weak, so they can be sensitive to the PAW data, to the U, and to the orbitals on which that acts, which here are orthogonalised pseudo-atomic ones.", "In this calculation it is an insulator, with a gap of 0.12 eV. That is judged on a k-mesh, between whose points so narrow a gap may close.", "All of one atom's couplings add up to: Eu −4.15, Gd −5.89 meV. The model fades them out between 7 and 14 Å, and each sum is of the faded ones, though the chief couplings are given whole.", "Cooled in UppASD, the model ends in another collinear order, 5.1 meV per spin below this order. In that state the Eu–Gd pairs at 6.13 Å that are parallel in this order have a mean cosine of −1.00, and the Eu–Gd pairs at 6.18 Å that are parallel in this order have a mean cosine of −1.00.", "In a classical Monte Carlo (UppASD) the cooled state orders at 14 K, against 20 K in mean field. Since that state isn't the collinear order that was calculated, neither of its temperatures is given as a value. Couplings from small turns may not hold so far from the calculated order, so they suggest only that turning some spins would lower it.", "The response is on a k-mesh of 80 points, with a smearing of 0.05 eV. The DFT code warned that this smearing is too wide for a gap on that mesh, so the couplings may be far from those at 0 K.", "The remaining notes are on the crystal's structure and ground state.", "The magnetic order is undecided, since the lowest states are too close to rank with confidence.", "r²SCAN puts europium's filled 4f states too high, which often closes a gap, and then makes its magnetic order unreliable. In that functional the crystal's electrons nearly fill whole bands, so the real one may well be a semiconductor.", "r²SCAN+rVV10 can choose the wrong magnetic order in a metal."]}, "run_times": {"this_property": ["r²SCAN+U single point (12 atoms, 48 k-points, spin-polarised, light settings): 40 s on 4 vCPUs (Intel Xeon).", "r²SCAN+U single point with exchange couplings (12 atoms, 80 k-points, spin-polarised): 4.5 min on 16 vCPUs (Intel Xeon).", "UppASD, classical Heisenberg Monte Carlo temperature scan with the model's ground state (4 spins and 260 couplings per cell, supercells of some thousands of spins): 3.2 min on 2 vCPUs (AMD EPYC).", "Together these used 81 vCPU-minutes."]}}